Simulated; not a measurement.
{"formula": "CsTe2O6", "space_group": "R-3m", "property": "orbital make-up of the electronic states", "method": {"name": "r²SCAN, with Löwdin's projections of the states", "program": "our DFT code", "known_error": "In our tests on 61 crystals, our DFT code and VASP agreed within 0.05 eV on a centre and 1 point on a share nine times in ten, but another choice of orbitals often changes a share by 10 to 60% of itself, and typically moves a centre by 0.1 eV, or by 0.3 for an early metal's d and 0.7 for a metal's p."}, "notes": ["Our DFT code projects the states on free atoms' orbitals, made orthogonal by Löwdin's method, and our own script averages over energy, so counts and shares are approximate.", "A shell's centre is the mean energy of the middle 80% of its filled states, over all its element's atoms, and its marks are the means around their 10% and 90% points. Its count includes its share of the bonds, so a formally empty shell has one too.", "What a shell has below the lowest energy that is counted, as in the 2s bands of N, O and F, is left out, so its count can be short.", "Energies are from the valence-band top, and states are counted down to −12 eV, or −17 for Cs 5p and Te 5s. A shell may have gaps between its marks, so its centre is a mean and needn't be a level. Weight in a distant band can pull a mark far out, and the centre too.", "The shares of the highest filled and the lowest empty state are means over any states that are degenerate with them. Those within 0.3 eV can differ, since a flatter band nearby can outweigh that state.", "The rest of the states lies in shells that aren't named, such as most elements' outer s, or in no orbital, as between the atoms. Most metals' empty p shells aren't projected on, so their neighbours' counts and shares take in part of that weight.", "The empty d shell of Cs isn't projected on, so the other atoms' shares take in part of that weight.", "These states are calculated without spin–orbit coupling, which would split Cs 5p and Te 5p."], "values": {"filled_shells": {"Cs 5p": {"electrons_per_atom": 6.0, "centre_eV": -7.39, "lower_mark_eV": -7.6, "upper_mark_eV": -6.4}, "Te 5s": {"electrons_per_atom": 0.9, "centre_eV": -10.24, "lower_mark_eV": -12.9, "upper_mark_eV": -0.9}, "Te 5p": {"electrons_per_atom": 1.3, "centre_eV": -7.01, "lower_mark_eV": -9.1, "upper_mark_eV": -4.3}, "O 2p": {"electrons_per_atom": 4.9, "centre_eV": -3.83, "lower_mark_eV": -7.5, "upper_mark_eV": -2.1}}, "shares_within_0.3_eV_of_the_valence_band_top_percent": {"O 2p": 60, "Te 5s": 29, "Te 5p": 3, "the rest": 8}, "shares_within_0.3_eV_of_the_conduction_band_bottom_percent": {"O 2p": 49, "Te 5s": 36, "Te 5p": 3, "the rest": 12}, "shares_of_the_highest_filled_state_percent": {"O 2p": 61, "Te 5s": 28, "Te 5p": 4, "the rest": 7}, "shares_of_the_lowest_empty_state_percent": {"O 2p": 49, "Te 5s": 36, "Te 5p": 2, "the rest": 13}}, "structure": {"cell": {"a": 7.317, "c": 18.374}, "sites": [["Cs", "6c", 0, 0, 0.3772], ["Te", "3a", 0, 0, 0], ["Te", "9d", 0.5, 0, 0.5], ["O", "18h", 0.1299, 0.8701, 0.1851], ["O", "18h", 0.1363, 0.8637, 0.9348]], "relaxed_in": "r²SCAN", "starting_structure": "a measured one from the Crystallography Open Database"}, "ground_state": {"method": "r²SCAN", "program": "our DFT code", "energy_above_hull_meV_per_atom": 0, "magnetic_order": "none"}, "notes_on_the_results": {"notes": ["The highest energy at which Cs 5p holds most of the states is −7.04 eV, with no empty range between that and the next filled states.", "The remaining notes are on the crystal's structure and ground state.", "At its size, the gap in r²SCAN is typically 20 to 40% too narrow, by our tests, and can be under half the real one."]}, "run_times": {"this_property": ["Our DFT code, r²SCAN single point with density of states (18 atoms, 5×5×5 k-mesh, 10×10×10 k-mesh for the density of states): 21 s on 16 vCPUs (AMD EPYC)."]}}